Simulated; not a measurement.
{"formula": "CaMnSiO4", "space_group": "Cmcm", "property": "Bader charges", "method": {"name": "r²SCAN+U (U = 1.7 eV on Mn), with Bader's analysis of the density", "program": "our DFT code", "known_error": "In our tests on over 100 crystals, our DFT code's and VASP's mean charges of an element differed by 0.01 e in the median, and by about 0.3 e at most, in perchlorates, where our DFT code's match a calculation with all the electrons."}, "notes": ["A Bader charge is not an oxidation state: in a salt it's usually smaller, and in an alloy it also counts how the atoms share the space.", "Our own script averages the atoms' charges, and gives any maximum of the density on a bond between two like atoms of a non-metal or metalloid to those atoms.", "The remaining notes are on the crystal's structure and ground state.", "In our tests on oxides of divalent Mn or Ni, the gap in r²SCAN with a U was mostly too narrow, by up to 1.8 eV.", "r²SCAN+U can choose the wrong magnetic order, or give one to a crystal that really has none."], "caution": "The crystal's structure or ground state is in some doubt; see the notes after the results.", "structure": {"cell": {"a": 5.907, "b": 9.045, "c": 6.501}, "sites": [["Ca", "4a", 0, 0, 0], ["Mn", "4c", 0, 0.3341, 0.25], ["Si", "4c", 0, 0.642, 0.25], ["O", "8f", 0, 0.2557, 0.5446], ["O", "8g", 0.2182, 0.5272, 0.25]], "relaxed_in": "r²SCAN+U (U = 1.7 eV on Mn)", "starting_structure": "a calculated one from the Alexandria database"}, "values": {"mean_charges_e": {"Ca": 1.62, "Mn": 1.5, "Si": 3.3, "O": -1.6}, "mean_basin_volumes_Å3": {"Ca": 11.4, "Mn": 12.1, "Si": 2.8, "O": 15.1}}, "ground_state": {"method": "r²SCAN+U", "program": "our DFT code", "energy_above_hull_meV_per_atom": 44, "magnetic_order": "antiferromagnetic"}, "notes_on_the_results": {"notes": ["The remaining notes are on the crystal's structure and ground state.", "The crystal lies 44 meV per atom above another structure of this formula, one from the Materials Project in space group Pnma."]}, "run_times": {"this_property": ["Our DFT code, r²SCAN+U single point with Bader charges (28 atoms, 120 k-points, spin-polarised): 37 s on 16 vCPUs (AMD EPYC)."]}}